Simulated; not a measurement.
{"formula": "Ba3CaGa3", "space_group": "P6_3/mmc", "property": "orbital make-up of the electronic states", "method": {"name": "r²SCAN, with Löwdin's projections of the states", "program": "our DFT code", "known_error": "In our tests on 61 crystals, our DFT code and VASP agreed within 0.05 eV on a centre and 1 point on a share nine times in ten, but another choice of orbitals often changes a share by 10 to 60% of itself, and typically moves a centre by 0.1 eV, or by 0.3 for an early metal's d and 0.7 for a metal's p."}, "notes": ["Our DFT code projects the states on free atoms' orbitals, made orthogonal by Löwdin's method, and our own script averages over energy, so counts and shares are approximate.", "A shell's centre is the mean energy of the middle 80% of its filled states, over all its element's atoms, and its marks are the means around their 10% and 90% points. Its count includes its share of the bonds, so a formally empty shell has one too.", "Energies are from the Fermi level, and states are counted down to −17 eV. A shell may have gaps between its marks, so its centre is a mean and needn't be a level. Weight in a distant band can pull a mark far out, and the centre too.", "Densities of states are of both spins, and are converged to about 5%, except beside narrow peaks and in dips. Those at the Fermi level are averaged over about 0.1 eV, so beside a steep edge they take in its tail.", "The rest of the states lies in shells that aren't named, such as most elements' outer s, or in no orbital, as between the atoms. Most metals' empty p shells aren't projected on, so their neighbours' counts and shares take in part of that weight.", "The empty d shells of Ba and Ca are projected on for the shares, and not for the counts.", "The d shells of Ba and Ca are wide enough to take in part of the neighbours' states, so their weight at the Fermi level can be too high.", "These states are calculated without spin–orbit coupling, which would split Ba 5p."], "structure": {"cell": {"a": 5.784, "c": 16.352}, "sites": [["Ba", "2b", 0, 0, 0.25], ["Ba", "4f", "1/3", "2/3", 0.611], ["Ca", "2a", 0, 0, 0], ["Ga", "2c", "1/3", "2/3", 0.25], ["Ga", "4f", "1/3", "2/3", 0.0978]], "relaxed_in": "r²SCAN", "starting_structure": "a calculated one from the Alexandria database"}, "values": {"filled_shells": {"Ba 5p": {"electrons_per_atom": 5.9, "centre_eV": -14.0, "lower_mark_eV": -14.4, "upper_mark_eV": -13.8}, "Ga 4s": {"electrons_per_atom": 1.4, "centre_eV": -5.68, "lower_mark_eV": -7.3, "upper_mark_eV": -3.2}, "Ga 4p": {"electrons_per_atom": 3.0, "centre_eV": -1.39, "lower_mark_eV": -5.9, "upper_mark_eV": -0.4}}, "states_at_the_fermi_level_per_eV_per_atom": 0.61, "mean_states_per_eV_per_atom_in_ranges_from_the_fermi_level": {"−1.5 to 0 eV": 0.83, "−0.3 to 0 eV": 0.52, "0 to 0.3 eV": 0.55, "0 to 1.5 eV": 0.52}, "shares_at_the_fermi_level_percent": {"Ba 5d": 54, "Ga 4p": 32, "Ca 3d": 7, "Ga 4s": 1, "the rest": 6}, "states_at_the_fermi_level_per_eV_per_atom_of_its_element": {"Ba 5d": 0.77, "Ca 3d": 0.3, "Ga 4s": 0.012, "Ga 4p": 0.46}}, "ground_state": {"method": "r²SCAN", "program": "our DFT code", "energy_above_hull_meV_per_atom": 34, "magnetic_order": "none"}, "notes_on_the_results": {"notes": ["Within 1.5 eV of the Fermi level the density of states, per eV and atom and averaged over about 0.1 eV, is highest (1.42) at −0.75 eV. It stays above half of that from −1.28 to −0.43 eV. Within 1.5 eV of the Fermi level it is lowest (0.34) at +0.50 eV."]}, "run_times": {"this_property": ["Our DFT code, r²SCAN single point with density of states, 2 runs (14 atoms, 147 k-points, 676-point k-mesh for the density of states): 26 to 31 s each on 16 vCPUs (AMD EPYC).", "Of these, the runs added for the analysis of the shells (methods run: r²SCAN) used 6.9 vCPU-minutes.", "Of these, the runs added for the analysis of the Fermi level (methods run: r²SCAN) used 8.3 vCPU-minutes.", "A calculation may also rest on runs that weren't added for it."]}}